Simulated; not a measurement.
{"formula": "Cd3ZnTe4", "space_group": "P-43m", "property": "surface energy and band edges", "of": {"face": "(1 1 0)", "terminations": ["Te, with 2 Cd at 0.10 Å beneath it as cut", "CdZnTe2, with Te at 2.17 Å beneath it as cut"]}, "method": {"name": "r²SCAN+rVV10 on a slab, with HSE06 for the band edges that are marked so", "program": "dft", "known_error": "In our tests on ten faces, ionisation energies were on average 0.4 eV off in HSE06 and 0.8 in r²SCAN, and up to 1.1 and 1.7 too low (MgO), and seven faces' affinities 0.3 and 0.4 eV off on average, and up to 0.9 and 1.2; the surface energy is untested."}, "notes": ["The cut breaks 5.2 Cd–Te (2.82 Å) and 1.7 Zn–Te (2.66 Å) bonds per nm², for the two new faces together.", "The slab's two sides differ, so its energy and stress are their means, and any pair of numbers is in the order of the terminations.", "The slab is bare and stoichiometric. A learned potential (PET-OMat) chose its cut and starting positions, from which r²SCAN+rVV10 relaxed it, with its middle held. A reconstruction may have been missed.", "The remaining notes are on the crystal's structure and ground state.", "The gap in r²SCAN+rVV10 is typically 20 to 30% too narrow, by our tests.", "With spin–orbit coupling a gap in r²SCAN+rVV10 is usually too narrow, so it needn't be nearer the real one than the gap without."], "structure": {"cell": {"a": 6.406}, "sites": [["Cd", "3c", 0, 0.5, 0.5], ["Zn", "1a", 0, 0, 0], ["Te", "4e", 0.2393, 0.2393, 0.2393]], "relaxed_in": "r²SCAN+rVV10", "starting_structure": "an ordered model of a disordered alloy, made by putting other elements into a structure from the Materials Project or the Crystallography Open Database and relaxing it with the learned potential PET-OMat", "slab": {"atoms": 40, "thickness_A": 22.7, "surface_cell": {"a": 6.41, "b": 9.06, "gamma": 90.0}}}, "values": {"mean_surface_energy_J_per_m2": 0.38, "ionisation_energy_eV": [5.47, 5.53], "electron_affinity_eV": [4.18, 4.23], "ionisation_energy_hse06_eV": [5.71, 5.76], "electron_affinity_hse06_eV": [3.99, 4.05], "mean_tensile_surface_stress_averaged_over_directions_N_per_m": 0.3, "outer_atoms_move_out_from_slab_middle_A": [{"Te": 0.2}, {"Cd": -0.55, "Zn": -0.59, "Te": 0.24}]}, "ground_state": {"method": "r²SCAN+rVV10", "program": "dft", "energy_above_hull_meV_per_atom": 8, "magnetic_order": "none"}, "notes_on_the_results": {"notes": ["The values leave out spin–orbit coupling, which takes the crystal's gap from 1.29 to 1.03 eV, and can move both band edges."]}, "run_times": {"this_property": ["The learned potential PET-OMat, first guess at the structure, which DFT may not use (8 atoms): 7 s on 4 vCPUs (AMD EPYC).", "The learned potential PET-OMat, screening and relaxations of candidate slabs, 3 runs (at most 128 atoms): from 47 s (1 face) to 3.1 min (9 faces) on 16 vCPUs (AMD EPYC), summing to 5.7 min.", "r²SCAN+rVV10 single point, 6 runs (cell with vacuum): from 17 s (24 atoms, 16 k-points) to 71 s (72 atoms, 4 k-points) on 16 vCPUs (AMD EPYC), summing to 4.0 min.", "r²SCAN+rVV10 single point, 6 runs: from 9 s (8 atoms, 4×4×4 k-mesh) to 30 s (24 atoms, 4 k-points, cell with vacuum) on 4 vCPUs (AMD EPYC), summing to 1.8 min.", "r²SCAN+rVV10 relaxation in a fixed cell, 5 runs (cell with vacuum): from 14 s (16 atoms, 9 k-points, 6 steps) to 71 s (48 atoms, 3 k-points, 6 steps) on 16 vCPUs (AMD EPYC), summing to 3.0 min.", "r²SCAN+rVV10 single point with band energies, 2 runs (cell with vacuum): 27 s (24 atoms, 16 k-points, bands at 11 k-points) and 53 s (40 atoms, 12 k-points, bands at 14 k-points) on 16 vCPUs (AMD EPYC).", "r²SCAN+rVV10 single point with band energies, 2 runs (8 atoms, bands at 1 k-point): 7 s (32 k-points) and 10 s (54 k-points) on 4 vCPUs (AMD EPYC).", "HSE06 single point with band energies (8 atoms, 54 k-points, bands at 1 k-point): 36 s on 16 vCPUs (AMD EPYC).", "HSE06 single point, 2 runs (4 k-points, cell with vacuum): 2.0 min (16 atoms) and 10 min (24 atoms) on 16 vCPUs (AMD EPYC).", "Together these used 7.3 vCPU-hours.", "These runs were for 3 cuts of its faces together."]}}